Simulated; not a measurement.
{"formula": "Ge2MoO6", "space_group": "C2/c", "property": "a calculation that gave no result", "of": {"calculation": "magnetocrystalline anisotropy", "settings": {"functional": "r2SCAN", "self-consistent": false}}, "method": {"name": "magnetocrystalline anisotropy, for the crystal as relaxed in r²SCAN+U (U = 2.7 eV on Mo)", "program": "dft"}, "notes": ["The remaining notes are on the crystal's structure and ground state.", "The gap in r²SCAN+U may be too narrow, but a U on Mo or W can also open a gap in a crystal that is really a metal.", "r²SCAN+U can choose the wrong magnetic order, or give one to a crystal that really has none."], "caution": "The crystal's structure or ground state is in some doubt; see the notes after the results.", "structure": {"cell": {"a": 9.91, "b": 9.035, "c": 5.649, "beta": 109.71}, "sites": [["Ge", "8f", 0.1961, 0.0879, 0.2373], ["Mo", "4e", 0, 0.4077, 0.25], ["O", "8f", 0.1138, 0.4272, 0.6428], ["O", "8f", 0.1308, 0.0087, 0.4571], ["O", "8f", 0.1357, 0.2683, 0.1957]], "relaxed_in": "r²SCAN+U (U = 2.7 eV on Mo)", "starting_structure": "a calculated one from the Alexandria database"}, "ground_state": {"method": "r²SCAN+U", "program": "dft", "energy_above_hull_meV_per_atom": 109, "magnetic_order": "ferromagnetic"}, "notes_on_the_results": {"notes": ["The anisotropy is not settled, since second variation couldn't be solved, and self-consistent runs alone aren't made for an order of so low a symmetry. The finest k-mesh has 75 points, with a smearing of 0.05 eV.", "The remaining notes are on the crystal's structure and ground state.", "A U works against bonds between atoms of Mo or W, and favours moments in their place: in our tests with r²SCAN, it removed the pairs of MoO₂'s measured structure, and took the real La₂Mo₂O₇ from 9 to 67 meV per atom above the hull. Here such atoms have moments and lie near enough to bond, so those moments, the structure and any gap may be false, and the crystal may seem more stable than it is."]}, "run_times": {"this_calculation": ["r²SCAN single point with force-theorem magnetic anisotropy, stopped by an error (18 atoms, 36 k-points, spin-polarised): 23 s on 16 vCPUs (AMD EPYC).", "r²SCAN single point (18 atoms, 36 k-points, spin-polarised): 29 s on 4 vCPUs (AMD EPYC).", "r²SCAN single point (18 atoms, 75 k-points, spin-polarised): 12 s on 16 vCPUs (AMD EPYC).", "pymatgen, Ewald sums of magnetic dipoles: 1 s on 4 vCPUs (AMD EPYC).", "Together these used 11 vCPU-minutes."]}}